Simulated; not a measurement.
{"formula": "EuAl4", "space_group": "I4/mmm", "property": "optical response and colour of a metal", "method": {"name": "r²SCAN", "program": "dft", "known_error": "In our tests on 21 metals, its reflectance near 633 nm missed the measured one by 4 percentage points in the median, but by 19 to 28 in copper, TiN and AuAl₂, and in an earlier test by 38 in VN."}, "notes": ["The spectrum is that of independent particles, without local fields or spin–orbit coupling. The free electrons' damping isn't calculated, but taken as 0.1 eV. The transitions between bands are smeared by 0.1 eV, and their lifetimes, which would smooth peaks and dips, are left out.", "A reflectance is a flat surface's at normal incidence, and the colour is that of its mirror reflection in daylight. They and ε are means over polarisations. The film is free-standing and has that mean ε, and the sunlight is AM1.5G. The sphere is far smaller than the wavelength, and a value for a range is a mean over photon energy.", "These are the figures of the magnetic order that is given, and can change much with that order. The plasma energy and colour can be far off if the moments are false. r²SCAN misplaces the f levels of Eu, so the transitions from or to them are unreliable.", "The lowest plasmon is taken as the first energy at which ε₁ rises through zero with an ε₂ under 2, or under 5 if that zero is sharp. The strongest peak of energy loss can lie far higher. Over 8 eV ε₁ often grazes zero, so the plasmon can be many eV wide, and another zero could have counted. Its energy hasn't been tested against measurement.", "The remaining notes are on the crystal's structure and ground state.", "r²SCAN puts Eu's filled 4f levels too high, which narrows the gap of a compound of divalent Eu or closes it, and its volume can be 5% too small.", "r²SCAN can choose the wrong magnetic order in a metal."], "caution": "The crystal's structure or ground state is in some doubt; see the notes after the results.", "structure": {"cell": {"a": 4.339, "c": 11.163}, "sites": [["Eu", "2a", 0, 0, 0], ["Al", "4d", 0, 0.5, 0.25], ["Al", "4e", 0, 0, 0.3859]], "relaxed_in": "r²SCAN", "starting_structure": "a calculated one from the Materials Project"}, "values": {"unscreened_plasma_energy_of_free_electrons_eV": 3.9, "least_unscreened_plasma_energy_over_polarisations_eV": 2.91, "polarisation_of_plasmon_and_onset": "across c", "lowest_plasmon_eV": 13.62, "interband_onset_eV": null, "reflectance_percent": {"450 nm": 61, "550 nm": 58, "633 nm": 58, "650 nm": 57}, "permittivity_at_633_nm": {"ε1": 4.6, "ε2": 30}, "interband_ε2": {"0.5 eV": 46, "0.75 eV": 32, "1 eV": 34, "1.25 eV": 25, "1.5 eV": 26, "2 eV": 29, "3 eV": 25, "5 eV": 4.7}, "colour_CIELAB": {"L*": 81, "a*": 2, "b*": -3, "C*": 4}, "sunlight_absorbed_by_an_opaque_piece_percent": 40, "daylight_through_a_10_nm_film_percent": 16, "width_of_hyperbolic_range_eV": 0.0, "absorption_of_a_small_sphere_in_water_um2_per_um3": {"400 to 700 nm": 9.3, "700 to 1350 nm": 4.5}, "mean_interband_ε2_from_800_to_2500_nm": 31}, "ground_state": {"method": "r²SCAN", "program": "dft", "energy_above_hull_meV_per_atom": 0, "magnetic_order": "ferromagnetic", "kind_of_order_is_decided_in_this_method": false}, "notes_on_the_results": {"notes": ["The free electrons' plasma energy is 3.90 eV (4.3 across c and 2.9 along c). The plasmon is given for light polarised across c, where the crystal conducts best. That polarisation's ε₁ first rises through zero at 1.31 eV, but with an ε₂ of 27 that is too damped to count as a plasmon. The lowest zero that is sharp, or has little loss, is the plasmon at 13.62 eV.", "For light polarised across c, the ε₂ of the transitions between bands is already over 1 at 0.3 eV, the lowest energy that is looked at, so no onset is given. A clear window, in which it stays under 1 just above the plasmon, is looked for only where the plasmon lies under 5 eV.", "The absorption of a small sphere of it in water has no strong, clear peak between 0.5 and 5 eV, but rises to 77 μm² per μm³ by 5 eV. The sphere's plasmon needs ε₁ near −3.5 and a small ε₂.", "From 0.56 eV to 1.31 eV, ε₁ is negative for one polarisation and positive for another. But to count as hyperbolic it has to be larger in size than ε₂ in both, and no such range is 0.05 eV wide. Within that stretch it comes nearest at 0.76 eV, where ε is −16 + 38i across c and 13 + 31i along c.", "The remaining notes are on the crystal's structure and ground state.", "The magnetic order is undecided, since the lowest states are too close to rank with confidence."]}, "run_times": {"this_property": ["r²SCAN single point with independent-particle optics (5 atoms, 1,024 k-points, 43 empty bands, spin-polarised): 3.4 min on 4 vCPUs (AMD EPYC)."]}}